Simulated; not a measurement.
{"formula": "CaHfF6", "space_group": "Fm-3m", "property": "refractive index and optical absorption", "method": {"name": "r²SCAN by independent particles, moved to HSE06's gap, without excitons, local fields, phonons or spin–orbit coupling", "program": "dft", "known_error": "In our tests on 54 crystals with direct gaps over 1.2 eV, it missed the refractive index measured below the gap by 3% on average, while Abbe numbers were about a quarter too high, and absorption near the edge was often only half the measured."}, "notes": ["The onsets rest on HSE06's gap, which is too narrow in such halides, and leave out excitons, which lower a real edge and so take back part of that error. In our tests on five, that gap lay from 1.5 eV under the measured edge of absorption to 0.3 above it.", "The remaining notes are on the crystal's structure and ground state.", "The gap of a halide in r²SCAN is typically 25 to 35% too narrow, by our tests."], "structure": {"cell": {"a": 8.506}, "sites": [["Ca", "4a", 0, 0, 0], ["Hf", "4b", 0.5, 0.5, 0.5], ["F", "24e", 0.2646, 0, 0]], "relaxed_in": "r²SCAN", "starting_structure": "a calculated one, made by putting other elements into a structure from the Materials Project or the Crystallography Open Database and relaxing it with the learned potential PET-OMat"}, "values": {"refractive_index_at_long_wavelengths": 1.38, "electronic_permittivity": 1.89, "refractive_index_at_589_nm": 1.38, "abbe_number": 88, "onset_of_direct_absorption_at_1_per_μm_eV": 9.93, "onset_above_band_gap_eV": 0.41, "onset_of_direct_absorption_at_10_per_μm_eV": 10.2, "direct_absorption_at_589_nm_per_μm": 0, "efficiency_of_an_ideal_solar_cell_0.5_μm_thick_by_direct_absorption_percent": 0.0}, "ground_state": {"method": "r²SCAN", "program": "dft", "energy_above_hull_meV_per_atom": 26, "magnetic_order": "none"}, "notes_on_the_results": {"notes": ["Every transition is moved up by 1.27 eV, which makes the least direct gap 9.52 eV, as in HSE06. That is also its band gap.", "The transition across r²SCAN's least direct gap, at Γ, is forbidden or nearly so: its Kane energy 2|p|²/m is under 0.01 eV. The first transition at that point whose mean Kane energy is 1 eV or more lies 0.41 eV higher.", "Direct absorption that is under 1 per μm, but can still matter in a thick piece, begins at the least direct gap of 9.52 eV.", "Up to 17 eV, the mean ε₂, smoothed, has peaks of 5.1 at 10.5 eV, 0.99 at 12.4 eV, 2.6 at 14.1 eV and 1.0 at 16.2 eV.", "The remaining notes are on the crystal's structure and ground state.", "Another structure of this formula, one from our own calculations in space group P4_2/m, lies 20 meV per atom below the crystal."]}, "run_times": {"this_property": ["HSE06 single point with band energies (8 atoms, 3×3×3 k-mesh, bands at 3 k-points): 8 s on 16 vCPUs (AMD EPYC).", "r²SCAN single point with independent-particle optics, 2 runs (8 atoms, 5×5×5 k-mesh): 5 s (1 k-point for the optics, 35 empty bands) and 28 s (48 empty bands) on 4 vCPUs (AMD EPYC).", "Together these used 4.3 vCPU-minutes."]}}